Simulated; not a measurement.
{"formula": "BiAl2S4", "space_group": "P4/nnc", "property": "point defect", "of": {"defect": "N on S's site"}, "method": {"name": "HSE06 supercell at one k-point, with the atoms held where r²SCAN left them after a search in PBEsol, and corrected for its size", "program": "VASP 6.6.1, with our DFT code for the band gap and the permittivities, and pydefect 0.10.1 for the correction", "known_error": "Only two deep acceptors' levels were checked, which were 0.06 and 0.13 eV deeper than measured."}, "notes": ["Charges from +1 to −1 were calculated, in a supercell of 56 atoms whose images lie 10.8 Å apart. There, at one mean-value k-point, away from Γ, VASP relaxed nine defect structures with PBEsol, and then, with r²SCAN, the best at each charge that the defect held. A relaxation stops, often at its first step in the second functional, once it is predicted to gain under 4 meV more in the first or 8 meV in the second, and that gain is counted. One that runs out of steps may have up to 50 meV left. The size correction (after Kumagai and Oba) uses a static permittivity of 7.6 to 15.8 by axis.", "Only the nearest neighbours are listed, so longer bonds may be left out.", "In such a compound of Bi, HSE06's gap may be too wide as well as too narrow, and the levels' depths err with it.", "The remaining notes are on the crystal's structure and ground state.", "Without spin–orbit coupling, the gap in r²SCAN of a compound of Pb, Bi or Po can be far wider than the real one, as it is in PbTe and Bi₂Te₃.", "With spin–orbit coupling a gap in r²SCAN is usually too narrow, so it needn't be nearer the real one than the gap without."], "structure": {"origin_choice": 2, "cell": {"a": 7.621, "c": 11.944}, "sites": [["Bi", "4e", 0.25, 0.25, 0.1188], ["Al", "4c", 0.25, 0.75, 0.75], ["Al", "4d", 0.25, 0.75, 0], ["S", "16k", 0.0895, 0.5944, 0.6251]], "relaxed_in": "r²SCAN", "starting_structure": "a calculated one from the Materials Project"}, "values": {"host_band_gap_eV": 3.38, "stable_charges": [1, -1], "transition_levels": [{"charges": "+1/-1", "above_valence_band_eV": 0.78, "below_conduction_band_eV": 2.6}]}, "ground_state": {"method": "r²SCAN", "program": "our DFT code", "energy_above_hull_meV_per_atom": 0, "magnetic_order": "none"}, "notes_on_the_results": {"notes": ["VASP then ran HSE06 on four of the defect's structures and on the perfect cell, with the atoms held. Those are the states that were stable in r²SCAN or might become so, and the hybrid hasn't tested any other charge. The valence-band top is the perfect cell's highest level, moved by r²SCAN's step from its k-point to the true top, and the gap of 3.4 eV is HSE06's by our DFT code. These values leave out spin–orbit coupling, which narrows the ground state's gap by 0.96 eV.", "As the Fermi level rises through the gap, the defect's charge goes from +1 to −1. (+1/−1) lies 0.78 eV above the valence-band top and 2.60 eV below the conduction-band bottom. It takes more than one electron at once (negative U), and there the charge 0 lies 0.16 eV higher.", "Counting from the valence-band top, the study from r²SCAN's energies, in the same gap, has (+1/−1) at 0.80 eV.", "At a charge of −1, it has 2 Al at 1.83 Å and 1 Bi at 2.20 Å, where S had 2 Al at 2.27 Å, and lies 0.6 Å off the site. At a charge of +1, it has 2 Al at 1.85 Å and 1 Bi at 2.10 Å, where S had 2 Al at 2.27 Å, and lies 0.5 Å off the site, and 2 Bi atoms have moved 1.0 to 1.2 Å off their sites."]}, "run_times": {"this_property": ["Our DFT code, r²SCAN single point (28 atoms, 18 k-points): 14 s on 4 vCPUs (AMD EPYC).", "Our DFT code, HSE06 single point with band energies (28 atoms, 18 k-points, bands at 4 k-points): 2.2 min on 32 vCPUs (AMD EPYC).", "Our DFT code, r²SCAN single point with band energies (28 atoms, 32 k-points, bands at 4 k-points): 23 s on 4 vCPUs (AMD EPYC).", "Our DFT code, r²SCAN DFPT Γ-point phonons, permittivity and Born charges with their ground state (28 atoms, 18 k-points, further k-points of its own for the field's response): 62 s on 16 vCPUs (AMD EPYC).", "pydefect, finite-size charge corrections, 40 runs: 2 to 6 s each on 4 vCPUs, summing to 2.1 min.", "Its runs, timed or not, include those on the perfect crystal, and the semilocal search for the defect's structures."]}}